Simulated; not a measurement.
{"property": "XPS core-level shifts at a defect", "host": "α-Al₂O₃", "formula": "Al2O3", "space_group": "R-3c", "defect": "La on a site of Al next to an interstitial O", "symbol": "La_Al–O_i(0)", "charge": 0, "series": ["Core-level shifts of the host's atoms around a guest on a site of Al next to an interstitial O in α-Al₂O₃"], "method": "Every value is calculated by DFT, and not measured, in the plane-wave PAW program VASP 6.6.1. The cell has 190 sites, on a lattice from r²SCAN in our DFT code, with one mean-value k-point, a cutoff of 410 eV and the PAW files Al_GW, La and O. The start is the lowest state of this charge in an earlier search of many sites, shapes and spins, in r²SCAN and HSE06. Its relaxation is in the meta-GGA r²SCAN, as a closed shell. That state's bonds, charges and core levels are used to choose at most three atoms, within 5.5 Å of the defect. On that structure, r²SCAN, the screened hybrid HSE06 and the GGA PBEsol give each one's binding energy as the difference of two total energies (ΔSCF), without and with a whole core hole. Its electron leaves the cell, the valence electrons relax, and the atoms and the other core electrons are held. The hole has no spin, and there is no spin–orbit coupling. Such an energy holds a constant of the PAW file, so only its shift is given, from a reference in the same supercell. Our own code aligns each cell with the perfect one by its far atoms' core levels, and takes out the potential of a charged defect's images, as Kumagai and Oba's point charges (Phys. Rev. B 89, 195205) in the crystal's calculated static permittivity. Bader charges are from critic2, with the smooth valence density summed in the whole density's basins, so they can differ from all-electron ones. The warm-ups start from neutral atoms' density, which in a charged cell draws a harmless warning from VASP's mixer (BRMIX).", "definitions": "A positive shift is to a higher binding energy. It's that between two peaks of one sample, with one Fermi level, in the limit of few defects. A defect that moves the Fermi level also moves all the peaks together, which isn't counted. A charged defect's own potential is counted, with no screening by free carriers or by a nearby defect of the other sign. The initial-state part is from the Kohn–Sham core level in the ground state, and the screening part is the rest, which is negative where the electrons screen the hole better than at the reference. The final state is the one that an SCF with a closed shell reached, and there are no satellites, widths or intensities. Few atoms lie beside a dilute defect, so a shift doesn't show that its peak could be seen. A small v is a vacancy.", "lab_check": "This method missed its lab check, whose mark was a mean miss of 25%. On 36 shifts of a host's atom with one or two known bonds changed, r²SCAN's mean miss was 0.63 eV, or 56% of the measured shifts' mean size (59% in HSE06 and 52% in PBEsol). Of the 34 that were measured at 0.3 eV or more, it gave 33 the right sign and 1 almost no shift, but it gave the smaller shift of Si–H in silicon the wrong sign. All are lines of O, C, Si, Ge or As, so no metal's line was checked, and none was measured at a lone defect in a bulk crystal. They are of the same bond at a surface, at an interface or in a film, where its strain, screening and charge differ. Our shift was too large in 13 of the 14 where our defect was charged (mostly O–H), and too small in 15 of the 22 where it was neutral. On 6 shifts between two forms of a guest, mostly in heavily doped or implanted samples, r²SCAN's mean miss was 2.55 eV (89%), with every sign right. Most of that miss is from two shifts in SiO₂ between forms of opposite charge, which it made about 2.5 times too large.", "known_error": "In our tests in r²SCAN, a cell about twice as large moved 35 shifts at 16 charged defects by a mean 0.02 eV (1.5% of their mean size) and at most 0.08, and 12 shifts at 6 neutral ones by a mean 0.04 eV (6%) and at most 0.15, at a deep defect in silicon. A cutoff of 600 eV with harder PAW files for the light elements moved 20 shifts by a mean 0.01 eV (0.7%). Like atoms' core levels in the perfect cells differ by up to 0.04 eV, and mostly by under 0.01, so a shift of under 0.1 eV means little. Searching 61 defects again, with three times the random moves, found a lower state at 7 of their 183 stable charges (4%).", "notes": ["La's own line isn't given, as charge that falls into its 4f shell splits that line."], "lines": [{"line": "O 1s", "atom": "O2", "which": "part of the defect itself, on no site of O's own or sharing one", "neighbours_in_r²SCAN": "1 O at 1.44 Å, 1 Al at 1.73 Å and 1 La at 2.37 Å", "Bader_charge_in_r²SCAN_e": -0.79, "against": "the line of O in the perfect crystal", "shift_eV": {"r²SCAN": 0.79, "HSE06": 0.96, "PBEsol": 0.78}, "agreement_between_methods": "The three methods agree on the sign. They span 0.18 eV, or 21% of their mean size.", "parts_in_r²SCAN_eV": {"initial_state": 0.93, "screening": -0.14}, "alignment_and_images_included_in_r²SCAN_eV": 0.2, "reference_sites_in_r²SCAN": [{"neighbours": "4 Al at 1.86 to 1.97 Å", "Bader_charge_e": -1.67}]}, {"line": "O 1s", "atom": "O3", "which": "of the O at and around the defect, the one with the largest initial-state shift, which is bonded to the defect's own O", "neighbours_in_r²SCAN": "1 O at 1.44 Å, 2 Al at 1.83 to 1.97 Å and 1 La at 2.51 Å", "Bader_charge_in_r²SCAN_e": -0.9, "against": "the line of O in the perfect crystal", "shift_eV": {"r²SCAN": 1.47, "HSE06": 1.6, "PBEsol": 1.45}, "agreement_between_methods": "The three methods agree on the sign. They span 0.15 eV, or 10% of their mean size.", "parts_in_r²SCAN_eV": {"initial_state": 1.77, "screening": -0.3}, "alignment_and_images_included_in_r²SCAN_eV": 0.2, "reference_sites_in_r²SCAN": [{"neighbours": "4 Al at 1.86 to 1.97 Å", "Bader_charge_e": -1.67}]}, {"line": "O 1s", "atom": "O11", "which": "of the O at and around the defect, the one with the largest negative initial-state shift, which is on or near a site of its own, 2.5 Å from the nearest part of the defect", "neighbours_in_r²SCAN": "3 Al at 1.83 to 1.96 Å and 1 La at 2.51 Å", "Bader_charge_in_r²SCAN_e": -1.62, "against": "the line of O in the perfect crystal", "shift_eV": {"r²SCAN": -0.76, "HSE06": -0.74, "PBEsol": -0.73}, "agreement_between_methods": "The three methods agree on the sign. They span 0.03 eV, or 4% of their mean size.", "parts_in_r²SCAN_eV": {"initial_state": -0.61, "screening": -0.15}, "alignment_and_images_included_in_r²SCAN_eV": 0.2, "reference_sites_in_r²SCAN": [{"neighbours": "4 Al at 1.86 to 1.97 Å", "Bader_charge_e": -1.67}]}], "structure_in_r²SCAN": {"shape": "One La lies 0.51 Å from a 6-fold site of Al, with 10 O at 2.15 to 2.93 Å. One O lies 0.87 Å from a 4-fold site of O, with 1 O at 1.44 Å, 1 Al at 1.73 Å and 1 La at 2.37 Å. Those two atoms are 2.37 Å apart. Of the host's other atoms, these have drawn apart: Al–O from 1.86 to 2.51 Å.", "largest_force_eV_per_Å": 0.03, "triplet_above_the_closed_shell_at_this_structure_and_k_point_eV": 4.92, "nearest_and_most_shifted_atoms": {"columns": "atom, x, y and z (Å from the defect's middle), Bader charge (e), and initial-state shift (eV; Al 2p and O 1s) from its own site in the perfect crystal, or for one of the defect's own atoms from its reference", "rows": ["La1 -0.760 -0.533 0.738 +2.06 –", "O2 0.760 0.534 -0.738 -0.79 +0.93", "O3 -0.507 0.966 -1.261 -0.90 +1.77", "Al4 1.878 0.810 -2.033 +2.50 -0.39", "O5 -1.885 -2.334 1.089 -1.58 -0.41", "O6 -1.728 1.351 1.141 -1.58 -0.44", "O7 1.363 -0.721 1.157 -1.58 -0.59", "O8 2.722 -0.624 -1.137 -1.66 -0.17", "O9 0.044 -1.870 -1.191 -1.62 -0.43", "O10 0.667 2.218 1.103 -1.66 +0.09", "O11 -2.345 -0.667 -1.205 -1.62 -0.61", "O12 2.460 2.341 -1.131 -1.67 -0.17", "Al13 -0.877 2.411 -0.203 +2.51 -0.07", "Al14 -0.795 -0.605 -2.411 +2.51 +0.07", "Al15 1.705 -1.936 -0.305 +2.51 +0.10", "O16 0.914 -0.431 -3.255 -1.67 -0.01", "O17 3.228 -2.041 1.045 -1.66 -0.47"]}, "primitive_cell_Å": ["-4.7596 0.0000 0.0000", "2.3798 -4.1219 0.0000", "-2.3798 1.3740 4.3321"], "supercell_matrix": [[-2, -3, -1], [0, 2, -1], [3, 0, -1]], "nearest_image_Å": 12.7}, "run_times": ["r²SCAN relaxation in VASP, with core levels and a triplet's single point (191 atoms): 805 s on 16 vCPUs (AMD EPYC).", "r²SCAN relaxation of the perfect cell in VASP, with core levels and Bader charges (190 atoms): 284 s on 16 vCPUs (AMD EPYC).", "r²SCAN single point in VASP, and its Bader charges in critic2, 2 runs (190 to 191 atoms): 212 to 226 s each on 16 vCPUs (AMD EPYC, Intel Xeon).", "r²SCAN single points without a core hole and with each, in VASP, from a semilocal warm-up, 2 runs (190 to 191 atoms): 305 to 681 s each on 16 vCPUs (AMD EPYC).", "HSE06 single point without a core hole, in VASP, from a semilocal warm-up, 2 runs (190 to 191 atoms): 979 to 1,441 s each on 16 vCPUs (AMD EPYC).", "HSE06 single point with a core hole, in VASP, from a semilocal warm-up, 4 runs (190 to 191 atoms): 1,064 to 1,372 s each on 16 vCPUs (AMD EPYC).", "PBEsol single points without a core hole and with each, in VASP, from a semilocal warm-up, 2 runs (190 to 191 atoms): 247 to 463 s each on 16 vCPUs (AMD EPYC).", "PBEsol single point without a core hole, in VASP, from a semilocal warm-up (190 atoms): 63 s on 16 vCPUs (Intel Xeon)."]}